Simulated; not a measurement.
{"formula": "VOF2", "space_group": "P1", "property": "orbital make-up of the electronic states", "method": {"name": "r²SCAN+U (U = 1 eV on V), with Löwdin's projections of the states", "program": "our DFT code", "known_error": "In our tests on eleven compounds of Cr to Ni, VASP's U, which acts on other orbitals than our DFT code's, gave the d states 1 to 9 points more of the valence edge, in one made the lowest empty state another band's, and moved the d states' centre up by up to 0.4 eV and the anion's p down by up to 0.6 in the five where those were compared, while another choice of orbitals often changes a share by 10 to 60% of itself."}, "notes": ["Our DFT code projects the states on free atoms' orbitals, made orthogonal by Löwdin's method, and our own script averages over energy, so counts and shares are approximate.", "A shell's centre is the mean energy of the middle 80% of its filled states, over all its element's atoms, and its marks are the means around their 10% and 90% points. Its count includes its share of the bonds, so a formally empty shell has one too.", "What a shell has below the lowest energy that is counted, as in the 2s bands of N, O and F, is left out, so its count can be short.", "Energies are from the valence-band top, and states are counted down to −12 eV. A shell may have gaps between its marks, so its centre is a mean and needn't be a level. Weight in a distant band can pull a mark far out, and the centre too.", "The U lowers the filled states of the shell that it acts on and raises the empty ones, so these figures depend on its size.", "The shares of the highest filled and the lowest empty state are means over any states that are degenerate with them. Those within 0.3 eV can differ, since a flatter band nearby can outweigh that state.", "The rest of the states lies in shells that aren't named, such as most elements' outer s, or in no orbital, as between the atoms. Most metals' empty p shells aren't projected on, so their neighbours' counts and shares take in part of that weight.", "The remaining notes are on the crystal's structure and ground state.", "In our tests on five chlorides and bromides, the gap in r²SCAN with a U was up to 1.5 eV too narrow. We have tested no fluoride, whose gap may be several eV too narrow.", "r²SCAN+U can choose the wrong magnetic order, or give one to a crystal that really has none.", "With a U, an order of the d orbitals can distort a crystal far more than it really does."], "caution": "The crystal's structure or ground state is in some doubt; see the notes after the results.", "values": {"filled_shells": {"V 3d": {"electrons_per_atom": 2.9, "centre_eV": -3.67, "lower_mark_eV": -6.4, "upper_mark_eV": -0.3}, "O 2p": {"electrons_per_atom": 4.6, "centre_eV": -3.66, "lower_mark_eV": -5.8, "upper_mark_eV": -2.2}, "F 2p": {"electrons_per_atom": 5.6, "centre_eV": -4.87, "lower_mark_eV": -6.6, "upper_mark_eV": -3.1}}, "shares_within_0.3_eV_of_the_valence_band_top_percent": {"V 3d": 80, "F 2p": 15, "O 2p": 4, "the rest": 1}, "shares_within_0.3_eV_of_the_conduction_band_bottom_percent": {"V 3d": 79, "O 2p": 13, "F 2p": 6, "the rest": 2}, "shares_of_the_highest_filled_state_percent": {"V 3d": 78, "F 2p": 15, "O 2p": 6, "the rest": 1}, "shares_of_the_lowest_empty_state_percent": {"V 3d": 84, "O 2p": 7, "F 2p": 7, "the rest": 3}, "other_spins_edge_below_the_valence_band_top_eV": 0.22, "other_spins_edge_above_the_conduction_band_bottom_eV": 0.07, "top_and_bottom_have_opposite_spins": false}, "structure": {"cell": {"a": 5.115, "b": 5.13, "c": 13.118, "alpha": 89.2, "beta": 89.74, "gamma": 60.23}, "sites": [["V", "1a", 0, 0, 0], ["V", "1a", 0.0259, 0.9787, 0.5051], ["V", "1a", 0.3261, 0.316, 0.3429], ["V", "1a", 0.3804, 0.3306, 0.8347], ["V", "1a", 0.6473, 0.6307, 0.1712], ["V", "1a", 0.7239, 0.643, 0.6671], ["O", "1a", 0.1241, 0.2318, 0.4201], ["O", "1a", 0.3731, 0.7253, 0.09], ["O", "1a", 0.4456, 0.5426, 0.758], ["O", "1a", 0.6024, 0.4154, 0.2543], ["O", "1a", 0.7083, 0.2181, 0.9266], ["O", "1a", 0.9316, 0.7202, 0.591], ["F", "1a", 0.0157, 0.5831, 0.2542], ["F", "1a", 0.0332, 0.3657, 0.7585], ["F", "1a", 0.1062, 0.6341, 0.9266], ["F", "1a", 0.2897, 0.055, 0.9237], ["F", "1a", 0.2945, 0.6488, 0.4223], ["F", "1a", 0.3487, 0.9092, 0.5952], ["F", "1a", 0.4348, 0.9898, 0.248], ["F", "1a", 0.6302, 0.9556, 0.7638], ["F", "1a", 0.7032, 0.0492, 0.417], ["F", "1a", 0.7561, 0.3075, 0.589], ["F", "1a", 0.7882, 0.8927, 0.095], ["F", "1a", 0.9542, 0.3178, 0.093]], "relaxed_in": "r²SCAN+U (U = 1 eV on V)", "starting_structure": "a calculated one from the Materials Project"}, "ground_state": {"method": "r²SCAN+U", "program": "our DFT code", "energy_above_hull_meV_per_atom": 31, "magnetic_order": "ferrimagnetic", "kind_of_order_is_decided_in_this_method": false}, "notes_on_the_results": {"notes": ["The remaining notes are on the crystal's structure and ground state.", "The crystal's relaxation began in space group P-1 with 24 atoms in the primitive cell, and didn't keep that symmetry.", "The crystal lies 31 meV per atom above another structure of this formula, one from our own calculations in space group Cc.", "The magnetic order is undecided, since the order that was lowest in rougher runs has no final run on this structure.", "The pattern of the opposed spins is in doubt, since the order that was lowest in rougher runs seems to lack a change of structure by which the ground state gained.", "The electrons with a U may settle in several states, and this is the lowest that a search found in this cell."]}, "run_times": {"this_property": ["Our DFT code, r²SCAN+U single point with density of states (24 atoms, 108 k-points, 845-point k-mesh for the density of states, spin-polarised): 4.0 min on 16 vCPUs (AMD EPYC)."]}}